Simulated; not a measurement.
{"series": "Knocking atoms off bare Cu(111), then modified (added Br: 3 in the cell, or 4.6 per nm²), along the normal", "what_changes": "the kicked atoms", "about": "These values are gathered from the members' own records, and the series may have further members that aren't given here. A pair of members is compared in the methods that have both. The methods disagree on it if two put it in opposite orders, each by more than any stated margin, and it's otherwise too close to tell if one is within that margin. Signs are counted likewise. A percentage is null where the mean size is within the margin. Agreement between methods doesn't show that they're right.", "quantities": [{"quantity": "the least kick that takes it off, in eV", "methods_and_checks": ["Molecular dynamics in r²SCAN in VASP, on few k-points, with each threshold found to within 3%. Where surfaces are compared, each has one site, chosen for its few bonds to the host, and beside a foreign atom if any is. It needn't be the easiest site. A group's atoms all get the same velocity, and the threshold for a recoil of just one of them could be quite different. A sample was searched again in other functionals. Three thresholds in r²SCAN were checked against electron-beam damage. A threshold's largest part is the energy to free an atom, which was checked by 24 elements' cohesive energies, without zero-point or spin–orbit terms. In r²SCAN those are a mean of 0.36 eV (6%) off, and the differences between elements 0.51 eV (25%), of which 94% have the right sign. The three thresholds meet the marks that were set beforehand, but those differences miss theirs, of 20%, so a comparison between elemental solids is rough."], "members": [{"member": "Br from atom 61, with 3 bonds to Cu", "r²SCAN": 3.45}, {"member": "CuBr from atom 51, with 11 bonds to Cu", "r²SCAN": 4.99}]}, {"quantity": "the frozen removal energy, in eV", "methods_and_checks": ["In VASP, on few k-points. The energy to take the kicked atoms far away with every atom frozen, theirs and the slab's, as single points on the r²SCAN structure. The slab and the free atoms are each neutral, and each the lowest that a few starting spins led to. The other methods start from r²SCAN's electronic states, and only rVV10 has long-range dispersion. Nothing relaxes, so it's more than a desorption energy. It can't be measured."], "members": [{"member": "Br from atom 61, with 3 bonds to Cu", "r²SCAN": 3.25, "r²SCAN+rVV10": 3.46, "PBEsol": 3.4, "RPBE": 2.55}, {"member": "CuBr from atom 51, with 11 bonds to Cu", "r²SCAN": 4.84, "r²SCAN+rVV10": 5.31, "PBEsol": 5.06, "RPBE": 3.18}], "agreement": {"margin": 0.1, "all methods": {"on_each_member's_sign": {"agree": 2, "disagree": 0}, "on_each_pair's_order": {"agree": 1, "disagree": 0}}, "r²SCAN+rVV10 against r²SCAN": {"on_each_member's_sign": {"agree": 2, "disagree": 0}, "on_each_pair's_order": {"agree": 1, "disagree": 0}, "mean_difference": 0.34, "mean_absolute_difference_as_percent_of_the_mean_size": 8.4, "mean_absolute_difference_in_changes_between_members_as_percent_of_their_mean_size": 16.4}, "PBEsol against r²SCAN": {"on_each_member's_sign": {"agree": 2, "disagree": 0}, "on_each_pair's_order": {"agree": 1, "disagree": 0}, "mean_difference": 0.185, "mean_absolute_difference_as_percent_of_the_mean_size": 4.6, "mean_absolute_difference_in_changes_between_members_as_percent_of_their_mean_size": 4.4}, "RPBE against r²SCAN": {"on_each_member's_sign": {"agree": 2, "disagree": 0}, "on_each_pair's_order": {"agree": 1, "disagree": 0}, "mean_difference": -1.18, "mean_absolute_difference_as_percent_of_the_mean_size": 29.2, "mean_absolute_difference_in_changes_between_members_as_percent_of_their_mean_size": 60.4}}}]}